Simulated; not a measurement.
{"material": "amorphous Ga₅₃Sn₃₄Si₁₃ oxide", "family": "amorphous oxide semiconductors", "design": {"base": "Ga", "second": "Si", "second_percent": 13, "third": "Sn", "third_percent": 34, "fourth": null, "fourth_percent": 0}, "nominal_atomic_percent": {"Ga": 19.38, "O": 63.44, "Si": 4.75, "Sn": 12.43}, "method": "One cell of this glass, which learned potentials quenched from the melt and DFT then relaxed. One cell's values scatter about the glass's. Springs kept the hot anions from pairing. So fast a quench leaves more disorder than a real glass has, and the composition may really crystallise or unmix. VASP then calculated the cells in r²SCAN+rVV10 at one k-point, without spin. A cell counts as relaxed if no force is over 0.15 eV/Å. A learned potential proposes how the ions follow a strain or a field, and directions in which it slides are pinned. That can leave one cell's modulus a fifth too high. The moduli are Voigt's averages, an upper bound. Neighbours are counted within 1.32 times the cation's usual distance to its three nearest anions, and their means are over the cations. The mean bond length averages each kind of bond's median. The formation energy is from the elements' crystals and molecules, whose runs had their own cutoff and k-meshes, with no correction. The electrons' responses are plain r²SCAN's. The spectrum is of independent electrons on a finer mesh, with the empty bands raised by HSE06's shift. Tauc's line is fitted where α is 30,000 to 200,000 per cm, and no gap is given where it ends well below the cells' lowest transitions. The index is at 633 nm, from ε∞ in a finite field, with that spectrum's dispersion.", "check_against_measurements": {"summary": "Against measurements on dense films and bulk glasses of oxides and oxynitrides, this method's mean error, and its root-mean-square error in a change, were: density 1% low and 5% (45 cases); Young's modulus 18% low and 21% (29 cases); index 1% high and 3% (34 cases); dielectric constant κ 3% low and 37% (76 cases); Tauc gap 13% low and 23% (31 cases, and 1 with no value). Over amorphous materials of all sorts, they were 1% high and 2% for 50 bond lengths, and 1% high and 13% for 53 coordination numbers. No formation energy or thermal conductivity was compared.", "properties": {"density": {"bar": "met", "least_change_taken_as_resolved": "12%"}, "Young's modulus": {"bar": "missed, with an error in a change of 21% (23% among films), against a bar of 11% and 64% for predicting no change", "least_change_taken_as_resolved": "26%"}, "refractive index": {"bar": "missed, with an error in a change of 4.1% among films, against a bar of 3.5% and 19% for predicting no change", "least_change_taken_as_resolved": "7%"}, "dielectric constant κ": {"bar": "missed, with an error in a change of 37% (45% among films), against a bar of 15% and 90% for predicting no change", "least_change_taken_as_resolved": "57%"}, "mean bond length": {"bar": "missed, with an error in a change of 2.7% among films, against a bar of 2% and 22% for predicting no change", "least_change_taken_as_resolved": "4%"}, "mean coordination number": {"bar": "missed, with an error in a change of 13% (15% among films), against a bar of 10% and 69% for predicting no change", "least_change_taken_as_resolved": "17%"}}}, "atoms_in_the_cell": {"Ga": 20, "O": 66, "Si": 5, "Sn": 13}, "density_g_per_cm3": 5.654, "youngs_modulus_gpa": 117.002, "mean_coordination": 5.184, "mean_bond_length_angstrom": 1.949, "formation_energy_ev_per_atom": -2.028, "bulk_modulus_gpa": 103.119, "shear_modulus_gpa": 44.627, "failures": [], "structure_from_the_learned_potential": {"cubic_cell_side_angstrom": 10.727, "positions_angstrom": {"Ga": [[8.123, 7.066, 4.924], [9.31, 5.167, 10.202], [8.472, 2.915, 1.026], [1.099, 5.363, 8.521], [2.686, 2.356, 8.22], [9.705, 9.742, 5.048], [10.146, 10.309, 1.438], [7.413, 8.811, 2.625], [5.918, 5.471, 10.11], [4.994, 7.512, 5.846], [0.565, 6.8, 5.992], [5.889, 2.423, 9.786], [1.067, 2.897, 0.118], [4.109, 10.227, 8.01], [10.356, 7.953, 10.001], [10.481, 3.179, 7.586], [2.272, 6.151, 0.369], [5.87, 1.571, 2.319], [6.328, 4.983, 4.228], [8.652, 1.578, 6.173]], "O": [[9.688, 10.623, 10.201], [6.279, 8.386, 7.05], [1.237, 2.188, 4.009], [9.79, 7.717, 5.441], [9.53, 8.477, 8.345], [1.255, 2.457, 6.534], [5.772, 0.87, 0.435], [0.454, 10.156, 6.272], [7.928, 6.359, 7.049], [2.812, 4.96, 3.662], [4.182, 6.108, 0.829], [6.283, 6.76, 4.71], [9.732, 3.373, 3.334], [7.762, 2.099, 10.195], [6.026, 7.296, 9.979], [8.565, 10.363, 6.573], [5.448, 3.887, 0.162], [3.438, 9.651, 1.452], [6.352, 2.754, 7.994], [9.752, 1.494, 7.839], [1.394, 7.243, 4.421], [2.471, 10.221, 4.112], [3.901, 7.452, 3.735], [5.465, 5.309, 8.271], [3.673, 3.631, 7.114], [7.047, 9.654, 9.191], [4.041, 1.968, 9.466], [3.601, 2.142, 5.117], [1.27, 3.277, 8.958], [8.233, 10.062, 1.566], [7.571, 2.093, 2.331], [7.594, 4.745, 9.508], [5.36, 0.435, 7.128], [1.03, 5.003, 6.235], [4.217, 9.924, 9.805], [10.069, 3.524, 0.194], [10.447, 9.532, 3.329], [4.852, 9.249, 5.25], [8.364, 4.769, 1.519], [1.08, 9.303, 9.11], [2.705, 0.643, 7.49], [2.24, 4.245, 0.809], [7.751, 9.162, 4.481], [0.001, 8.596, 0.966], [5.464, 3.997, 3.037], [4.047, 2.086, 1.861], [5.716, 8.552, 1.988], [1.709, 1.212, 0.132], [0.587, 6.222, 10.222], [8.567, 7.401, 2.896], [6.933, 1.405, 5.436], [10.544, 5.672, 2.896], [3.311, 8.66, 7.523], [5.585, 0.188, 3.439], [2.92, 5.372, 8.81], [8.761, 6.971, 10.167], [8.205, 5.205, 4.22], [1.91, 6.969, 2.04], [9.676, 1.061, 4.646], [3.875, 6.151, 6.341], [10.057, 4.838, 8.397], [1.226, 7.136, 7.72], [2.829, 7.663, 9.987], [10.394, 1.303, 1.993], [6.118, 4.126, 5.838], [8.877, 3.412, 6.519]], "Si": [[2.578, 6.604, 3.495], [10.412, 1.94, 3.476], [9.173, 4.844, 2.945], [3.998, 5.196, 7.628], [2.174, 8.223, 8.56]], "Sn": [[4.574, 8.272, 0.311], [5.304, 2.318, 6.264], [1.955, 0.66, 5.552], [7.672, 0.121, 10.546], [4.068, 4.121, 1.674], [7.4, 4.479, 7.475], [10.634, 7.627, 2.766], [4.174, 9.504, 3.361], [3.598, 0.703, 0.361], [6.589, 10.104, 5.864], [7.576, 7.814, 8.556], [2.17, 3.69, 5.148], [10.242, 10.333, 8.165]]}}, "structure_relaxed_by_dft": {"cubic_cell_side_angstrom": 10.668, "positions_angstrom": {"Ga": [[7.933, 7.001, 5.285], [9.215, 5.177, 10.166], [8.441, 2.975, 1.162], [1.016, 5.323, 8.443], [2.675, 2.312, 8.307], [9.715, 9.578, 5.057], [10.178, 10.267, 1.489], [7.459, 8.424, 2.502], [5.848, 5.448, 10.143], [4.912, 7.493, 6.024], [0.618, 6.761, 5.934], [5.917, 2.414, 9.776], [0.99, 2.83, 0.176], [4.227, 10.158, 7.964], [10.323, 7.929, 9.963], [10.388, 3.141, 7.502], [2.313, 6.005, 0.251], [5.824, 1.62, 2.45], [6.262, 4.923, 4.247], [8.609, 1.598, 5.985]], "O": [[9.685, 10.667, 10.24], [6.265, 8.451, 7.026], [1.165, 2.735, 3.668], [9.742, 7.611, 5.402], [9.458, 8.534, 8.299], [1.169, 2.377, 6.358], [5.69, 0.872, 0.534], [0.453, 10.046, 6.32], [7.832, 6.374, 7.107], [3.014, 4.933, 3.627], [4.235, 6.02, 0.817], [6.101, 6.668, 4.818], [9.31, 3.431, 3.041], [7.755, 2.153, 10.18], [5.976, 7.29, 9.909], [8.429, 10.328, 6.246], [5.428, 3.822, 0.249], [3.393, 9.599, 1.462], [6.328, 2.712, 7.961], [9.616, 1.461, 7.731], [1.494, 7.171, 4.373], [2.392, 10.275, 4.044], [3.944, 7.434, 3.531], [5.375, 5.259, 8.301], [3.598, 3.573, 7.135], [7.052, 9.755, 9.298], [4.082, 1.951, 9.447], [3.559, 2.142, 5.07], [1.173, 3.209, 8.873], [8.322, 9.752, 1.58], [7.61, 1.635, 2.089], [7.511, 4.749, 9.479], [5.372, 0.427, 6.95], [1.043, 4.961, 6.244], [4.203, 9.86, 9.758], [10.004, 3.59, 0.256], [10.402, 9.397, 3.338], [4.711, 9.16, 5.247], [8.132, 4.848, 1.422], [1.126, 9.277, 9.083], [2.732, 0.622, 7.508], [2.253, 4.146, 0.788], [7.644, 8.791, 4.361], [0.175, 8.585, 0.95], [5.573, 3.756, 3.036], [3.949, 2.017, 1.969], [5.73, 8.543, 1.921], [1.735, 1.187, 10.631], [0.554, 6.179, 10.158], [8.69, 7.045, 2.519], [6.872, 1.539, 5.255], [10.553, 5.559, 2.949], [3.36, 8.602, 7.476], [5.549, 0.164, 3.562], [2.832, 5.273, 8.864], [8.699, 7.008, 10.12], [8.11, 5.304, 4.247], [1.942, 6.822, 1.953], [9.808, 1.235, 4.569], [3.75, 6.108, 6.393], [9.912, 4.803, 8.336], [1.232, 7.118, 7.681], [2.847, 7.593, 9.918], [10.446, 1.371, 1.94], [6.027, 4.152, 5.884], [8.802, 3.431, 6.432]], "Si": [[2.656, 6.542, 3.402], [10.333, 2.196, 3.352], [8.978, 5.157, 2.833], [3.916, 5.128, 7.663], [2.199, 8.191, 8.511]], "Sn": [[4.547, 8.23, 0.319], [5.257, 2.33, 6.244], [1.947, 0.605, 5.627], [7.649, 0.227, 0.095], [4.04, 4.035, 1.744], [7.358, 4.446, 7.489], [0.037, 7.523, 2.679], [4.097, 9.448, 3.355], [3.601, 0.702, 0.383], [6.499, 10.117, 5.499], [7.495, 7.933, 8.603], [2.156, 3.684, 5.091], [10.235, 10.352, 8.258]]}}, "run_times": ["melt and quench on the learned potential PET-MAD-S 1.6 (with VASP's single points, to correct its pressure), 6 runs (101 to 104 atoms): 2,836 to 6,854 s each on 16 vCPUs (AMD EPYC, Intel Xeon).", "r²SCAN+rVV10 relaxation in VASP, 6 runs (101 to 104 atoms): 757 to 2,087 s each on 16 vCPUs (AMD EPYC, Intel Xeon).", "r²SCAN response to a field in VASP, 4 runs (101 to 104 atoms): 1,706 to 2,991 s each on 16 vCPUs (AMD EPYC).", "r²SCAN+rVV10 force constants in VASP, 4 runs (101 to 104 atoms): 1,046 to 2,015 s each on 16 vCPUs (AMD EPYC, Intel Xeon).", "r²SCAN+rVV10 elastic constants in VASP, 6 runs (101 to 104 atoms): 1,858 to 4,086 s each on 16 vCPUs (AMD EPYC, Intel Xeon).", "HSE06 levels in VASP, 4 runs (101 to 104 atoms): 159 to 361 s each on 16 vCPUs (AMD EPYC, Intel Xeon).", "r²SCAN optical spectrum in VASP, 4 runs (101 to 104 atoms): 1,200 to 2,372 s each on 16 vCPUs (AMD EPYC, Intel Xeon)."]}